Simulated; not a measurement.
{"formula": "NaAu(IO3)4", "space_group": "P1", "property": "point defect", "of": {"defect": "Na vacancy"}, "method": {"name": "HSE06 supercell at one k-point, with the atoms held where r²SCAN left them after a search in PBEsol, and corrected for its size", "program": "VASP 6.6.1, with our DFT code for the band gap and the permittivities, and pydefect 0.10.1 for the correction", "known_error": "This sort of defect wasn't checked systematically, but donors' levels deeper than 0.1 eV were 0.3 eV from measured ones on average, and anion vacancies' 0.5 eV; it binds localised holes less deeply than our study in r²SCAN, by up to 2 eV in the widest gaps."}, "notes": ["Charges from +1 to −1 were calculated, in a supercell of 72 atoms whose images lie 10.4 Å apart. There, at one mean-value k-point, away from Γ, VASP relaxed seven defect structures with PBEsol, and then, with r²SCAN, the best at each charge that the defect held. A relaxation stops, often at its first step in the second functional, once it is predicted to gain under 4 meV more in the first or 8 meV in the second, and that gain is counted. One that runs out of steps may have up to 50 meV left. The size correction (after Kumagai and Oba) uses a static permittivity of 7.1 to 10.3 by axis.", "VASP then ran HSE06 on three of the defect's structures and on the perfect cell, with the atoms held. Those are the states that were stable in r²SCAN or might become so, and the hybrid hasn't tested any other charge. The valence-band top is the perfect cell's highest level, moved by r²SCAN's step from its k-point to the true top, and the gap of 3.6 eV is HSE06's by our DFT code. These values leave out spin–orbit coupling, which hardly changes the ground state's gap.", "The remaining notes are on the crystal's structure and ground state.", "A real form can lie above another if it is made at high pressure or temperature. DFT can also misrank two forms, as r²SCAN puts rutile above anatase, and hcp Co above bcc.", "In our tests on compounds of Rh, Ir, Pd, Pt or Au with oxygen or a halogen, the gap in r²SCAN was typically 30 to 50% narrower than HSE06's, which may itself be too wide."], "caution": "Some of these results are doubtful; see the notes after them.", "values": {"host_band_gap_eV": 3.6, "stable_charges": [1, 0, -1], "transition_levels": [{"charges": "+1/0", "above_valence_band_eV": 0.51, "below_conduction_band_eV": 3.09}, {"charges": "0/-1", "above_valence_band_eV": 0.67, "below_conduction_band_eV": 2.92}]}, "structure": {"cell": {"a": 5.56, "b": 7.022, "c": 8.223, "alpha": 106.17, "beta": 95.71, "gamma": 110.17}, "sites": [["Na", "1a", -0.0083, -0.007, 0.0094], ["Au", "1a", 0.2297, 0.0044, 0.464], ["I", "1a", 0.3263, 0.6311, 0.1607], ["I", "1a", 0.331, 0.7065, 0.6967], ["I", "1a", 0.6397, 0.3518, 0.8476], ["I", "1a", 0.708, 0.3058, 0.3309], ["O", "1a", 0.0369, 0.382, 0.0881], ["O", "1a", 0.089, 0.7833, 0.5749], ["O", "1a", 0.1112, 0.7863, 0.2296], ["O", "1a", 0.1803, 0.7228, 0.8811], ["O", "1a", 0.3134, 0.233, 0.691], ["O", "1a", 0.3508, 0.2209, 0.3452], ["O", "1a", 0.4657, 0.6452, 0.3725], ["O", "1a", 0.4893, 0.3127, 0.0283], ["O", "1a", 0.6051, 0.9645, 0.7715], ["O", "1a", 0.6492, 0.6214, 0.8821], ["O", "1a", 0.7081, 0.046, 0.221], ["O", "1a", 0.8456, 0.3395, 0.5509]], "relaxed_in": "r²SCAN", "starting_structure": "a measured one from the Crystallography Open Database"}, "ground_state": {"method": "r²SCAN", "program": "our DFT code", "energy_above_hull_meV_per_atom": 7, "magnetic_order": "none"}, "notes_on_the_results": {"notes": ["As the Fermi level rises through the gap, the defect's charge goes from +1 to 0, then −1. (+1/0) lies 0.51 eV above the valence-band top and 3.09 eV below the conduction-band bottom. (0/−1) lies 0.67 eV above the valence-band top and 2.92 eV below the conduction-band bottom.", "Counting from the valence-band top, the study from r²SCAN's energies, in the same gap, has (+1/0) unsettled at 0.28 eV; (0/−1) at 1.08 eV. That study's energy at a charge of 0 isn't plain r²SCAN's, whose self-interaction tends to spread a carrier. The trapped hole's energy is taken from its orbital, as calculated in the same structure without that carrier.", "At a charge of −1, its 8 nearest O (at first 2.49 to 2.90 Å away) move by up to 0.2 Å outwards. At a charge of 0, with one unpaired electron and 86% of the atoms' spin on two O, its 8 nearest O (at first 2.49 to 2.90 Å away) move by 0.1 to 0.3 Å outwards. At a charge of +1, its 8 nearest O (at first 2.49 to 2.90 Å away) move by up to 0.2 Å outwards and 0.6 Å inwards, and two O have formed a bond of 1.43 Å.", "At a charge of +1, HSE06 leaves a force of 1.4 eV/Å, net of any in the perfect cell, on an atom, so that state might gain up to some tenths of an eV by relaxing. With self-interaction taken out, the study in r²SCAN traps a hole 1.08 eV from the valence-band top, at a charge of 0. Methods can differ by half an eV or more on such a carrier, even on one structure.", "The charge 0 is stable by only 0.08 eV, which is within this method's error, so it may not be stable at all. In the study in r²SCAN, the last hole at a charge of +1 is bound hardly more deeply, if at all, than one that traps itself in the perfect crystal, which gains 0.58 eV with its self-interaction avoided. So it may belong or pass to the host, and that charge may not be stable. HSE06 often makes so wide a gap too narrow, by a few tenths of an eV or, in the widest, by over 2 eV, so levels may lie further from one edge or both than is given, and one just inside the true gap may be missed.", "The remaining notes are on the crystal's structure and ground state.", "The crystal lies 7 meV per atom above another structure of this formula, a measured one (COD 4336341) in space group P2_1/c."]}, "run_times": {"this_property": ["Our DFT code, r²SCAN single point (18 atoms, 48 k-points): 43 s on 4 vCPUs (Intel Xeon).", "Our DFT code, HSE06 single point with band energies (18 atoms, 48 k-points, bands at 5 k-points): 3.5 min on 16 vCPUs (AMD EPYC).", "Our DFT code, r²SCAN single point with band energies (18 atoms, 72 k-points, bands at 4 k-points): 12 s on 16 vCPUs (AMD EPYC).", "Our DFT code, r²SCAN DFPT Γ-point phonons, permittivity and Born charges with their ground state (18 atoms, 60 k-points, further k-points of its own for the field's response): 1.8 min on 16 vCPUs (AMD EPYC).", "pydefect, finite-size charge corrections, 17 runs: 2 to 7 s each on 4 vCPUs (AMD EPYC), summing to 60 s.", "Its runs, timed or not, include those on the perfect crystal, and the semilocal search for the defect's structures."]}}